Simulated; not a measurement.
{"formula": "RbC10", "space_group": "Im-3", "property": "spin–orbit splittings at the band edges", "method": {"name": "r²SCAN with spin–orbit coupling", "program": "dft", "known_error": "In our tests on 11 semiconductors with no atom heavier than tellurium, r²SCAN's split-off energies were typically 5% under the measured ones (in Carrier and Wei, arXiv:cond-mat/0403409), while its gaps are usually too narrow, and its spin splittings have had only one test against measurement (Sakano et al., arXiv:1205.3005)."}, "notes": ["The bands, and so the gap, were made self-consistent with spin–orbit coupling, with no atom moved.", "The crystal has an inversion, which with time reversal keeps every level twofold, so no band's spins are split."], "values": {"r²SCAN_gap_without_the_coupling_eV": 0.71, "r²SCAN_gap_with_the_coupling_eV": 0.71, "valence_top_at": "Γ", "conduction_bottom_at": "N", "valence_split_off_energy_eV": 0.0, "valence_spin_splitting_meV": 0, "valence_spin_splitting_coefficient_α_eV_Å": 0, "conduction_spin_splitting_meV": 0, "conduction_spin_splitting_coefficient_α_eV_Å": 0}, "structure": {"cell": {"a": 11.581}, "sites": [["Rb", "12e", 0.2199, 0, 0.5], ["C", "24g", 0, 0.0615, 0.301], ["C", "48h", 0.0621, 0.2237, 0.1995], ["C", "48h", 0.1007, 0.1235, 0.262]], "relaxed_in": "r²SCAN", "starting_structure": "a measured one from the Crystallography Open Database"}, "ground_state": {"method": "r²SCAN", "program": "dft", "energy_above_hull_meV_per_atom": 248, "magnetic_order": "none"}, "notes_on_the_results": {"notes": ["Without the coupling, the valence edge at Γ is a threefold level. The coupling splits it by under 3.0 meV.", "Without the coupling, the conduction edge isn't a threefold level that lies clear of the other bands, so it gets no split-off energy.", "The remaining notes are on the crystal's structure and ground state.", "At its size, the gap in r²SCAN is typically 20 to 40% too narrow, by our tests, and can be under half the real one."]}, "run_times": {"this_property": ["r²SCAN+SOC single point with band energies (66 atoms, 3×3×3 k-mesh, with a search for the band edges over many further k-points): 27 s on 16 vCPUs (AMD EPYC)."]}}